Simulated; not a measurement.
{"material": "amorphous Hf₂In₂O₇ on GaN", "family": "amorphous insulators on GaN and silicon carbide", "design": {"channel": "GaN", "host": "In", "guest": "Hf", "share": 0.5, "nitrogen": 0}, "what": "one periodic stack of amorphous Hf₂In₂O₇ and GaN(0001), with two interfaces", "formula": "Ga120Hf20In20H18N120O79", "method": "Quenched from the melt with the learned potential PET-MAD, and partly relaxed in r²SCAN with the channel's inner planes held. The barriers use this stack's line-up, HSE06 edges for the channel, and dielectric-dependent PBE0 edges for the vibrating glass. The channel is two mirrored halves, whose backs are capped with hydrogen and face each other across a gap.", "check_against_measurements": {"summary": "Barriers for holes were compared with 18 photoemission values from three groups, mostly of simple oxides on GaN. A change of insulator within one group's values was 0.63 eV off, against 1.03 eV for predicting no change, but among the metal oxides alone it was hardly better than predicting no change. Barriers for electrons failed the same check (1.6 eV off, no better than no change), and oxynitrides, the interface's own dipole and the other properties are unchecked.", "properties": {"barrier for holes": {"bar": "missed, with an error in a change of 0.63 eV, where 0.5 was allowed and predicting no change gives 1.03", "least_change_taken_as_resolved": "0.65 eV"}}, "failed": {"barrier for electrons": "an error in a change of 1.63 eV, against a bar of 0.50 and 1.60 for predicting no change"}}, "known_limit": "Against 12 measured cases on GaN and SiC, ten of this method's conduction edges were within about 0.8 eV, as often high as low. MgO's was about 3 eV too low, and that of an oxide of Al and Ti 1.5 eV too high. So a change in the barrier for electrons between insulators was no better than predicting none.", "caveats": ["By our own rule, a cell is partly crystallised if its cations' strongest Bragg peak is over half a perfect crystal's. Glassy ones have 0.15 to 0.4 of it, and some lie between.", "The hybrid's gaps of these glasses can miss those of real films by about 2 eV either way. Silica's is 9.9 eV against a measured 8.9 (Afanas'ev and Stesmans, 2000), and MgO's barriers on GaN are 2.3 eV for holes and 0.1 for electrons, against a measured 1.2 and 2.8 (Supardan and colleagues, 2019)."], "against_photoemission": "This very pair wasn't compared. In the check's HfO₂ on GaN, the barrier for holes is 0.31 eV above the median of 2 series of measurements (whose values span 1.3 eV). This design may miss by another amount.", "quench_ps": 13.8, "partly_crystallised": false, "strongest_bragg_peak_of_the_cations": 0.31, "barriers_ev": {"electrons": 0.421, "holes": 0.671}, "r2scan_gap_at_one_k_point_ev": 2.078, "largest_force_left_ev_angstrom": 0.054, "structure_from_learned_potential": {"lattice_angstrom": [[9.567, 5.524, 0.0], [-9.567, 5.524, 0.0], [0.0, 0.0, 46.576]], "sites_fractional": [["Ga", 0.0034, 0.5005, 0.6031], ["Ga", 0.1642, 0.8351, 0.603], ["Ga", 0.9966, 0.0026, 0.6021], ["Ga", 0.1652, 0.3337, 0.6015], ["Ga", 0.3344, 0.6716, 0.6032], ["Ga", 0.3283, 0.1637, 0.6035], ["Ga", 0.4956, 0.4958, 0.6018], ["Ga", 0.6648, 0.8346, 0.6007], ["Ga", 0.4937, 0.998, 0.5992], ["Ga", 0.6645, 0.33, 0.6044], ["Ga", 0.8328, 0.6627, 0.6019], ["Ga", 0.831, 0.1683, 0.5995], ["N", 0.1667, 0.6696, 0.5893], ["N", 0.3274, 0.9997, 0.5879], ["N", 0.1645, 0.1677, 0.5883], ["N", 0.3313, 0.5027, 0.5891], ["N", 0.4979, 0.8314, 0.5875], ["N", 0.4972, 0.3297, 0.5894], ["N", 0.665, 0.665, 0.5892], ["N", 0.8311, 0.9997, 0.5875], ["N", 0.6624, 0.1652, 0.5878], ["N", 0.8343, 0.4968, 0.5891], ["N", 0.9973, 0.8341, 0.5894], ["N", 0.0002, 0.335, 0.588], ["Ga", 0.1668, 0.6672, 0.5471], ["Ga", 0.3319, 0.0002, 0.5464], ["Ga", 0.1668, 0.1669, 0.5467], ["Ga", 0.3332, 0.5008, 0.5469], ["Ga", 0.4994, 0.8324, 0.546], ["Ga", 0.4998, 0.3322, 0.5473], ["Ga", 0.6665, 0.6662, 0.5468], ["Ga", 0.8334, 0.9998, 0.5461], ["Ga", 0.6661, 0.1672, 0.5463], ["Ga", 0.8334, 0.4989, 0.5472], ["Ga", 0.9999, 0.8335, 0.547], ["Ga", 0.0006, 0.3342, 0.5463], ["N", 0.0, 0.5, 0.5329], ["N", 0.1667, 0.8333, 0.5329], ["N", 0.0, 0.0, 0.5329], ["N", 0.1667, 0.3333, 0.5329], ["N", 0.3333, 0.6667, 0.5329], ["N", 0.3333, 0.1667, 0.5329], ["N", 0.5, 0.5, 0.5329], ["N", 0.6667, 0.8333, 0.5329], ["N", 0.5, 0.0, 0.5329], ["N", 0.6667, 0.3333, 0.5329], ["N", 0.8333, 0.6667, 0.5329], ["N", 0.8333, 0.1667, 0.5329], ["Ga", 0.0, 0.5, 0.4909], ["Ga", 0.1667, 0.8333, 0.4909], ["Ga", 0.0, 0.0, 0.4909], ["Ga", 0.1667, 0.3333, 0.4909], ["Ga", 0.3333, 0.6667, 0.4909], ["Ga", 0.3333, 0.1667, 0.4909], ["Ga", 0.5, 0.5, 0.4909], ["Ga", 0.6667, 0.8333, 0.4909], ["Ga", 0.5, 0.0, 0.4909], ["Ga", 0.6667, 0.3333, 0.4909], ["Ga", 0.8333, 0.6667, 0.4909], ["Ga", 0.8333, 0.1667, 0.4909], ["N", 0.1667, 0.6667, 0.4771], ["N", 0.3333, 1.0, 0.4771], ["N", 0.1667, 0.1667, 0.4771], ["N", 0.3333, 0.5, 0.4771], ["N", 0.5, 0.8333, 0.4771], ["N", 0.5, 0.3333, 0.4771], ["N", 0.6667, 0.6667, 0.4771], ["N", 0.8333, 1.0, 0.4771], ["N", 0.6667, 0.1667, 0.4771], ["N", 0.8333, 0.5, 0.4771], ["N", 0.0, 0.8333, 0.4771], ["N", 1.0, 0.3333, 0.4771], ["Ga", 0.1667, 0.6667, 0.4351], ["Ga", 0.3333, 1.0, 0.4351], ["Ga", 0.1667, 0.1667, 0.4351], ["Ga", 0.3333, 0.5, 0.4351], ["Ga", 0.5, 0.8333, 0.4351], ["Ga", 0.5, 0.3333, 0.4351], ["Ga", 0.6667, 0.6667, 0.4351], ["Ga", 0.8333, 1.0, 0.4351], ["Ga", 0.6667, 0.1667, 0.4351], ["Ga", 0.8333, 0.5, 0.4351], ["Ga", 0.0, 0.8333, 0.4351], ["Ga", 1.0, 0.3333, 0.4351], ["N", 0.0, 0.5, 0.4214], ["N", 0.1667, 0.8333, 0.4214], ["N", 0.0, 0.0, 0.4214], ["N", 0.1667, 0.3333, 0.4214], ["N", 0.3333, 0.6667, 0.4214], ["N", 0.3333, 0.1667, 0.4214], ["N", 0.5, 0.5, 0.4214], ["N", 0.6667, 0.8333, 0.4214], ["N", 0.5, 0.0, 0.4214], ["N", 0.6667, 0.3333, 0.4214], ["N", 0.8333, 0.6667, 0.4214], ["N", 0.8333, 0.1667, 0.4214], ["Ga", 0.0, 0.5, 0.3794], ["Ga", 0.1667, 0.8333, 0.3794], ["Ga", 0.0, 0.0, 0.3794], ["Ga", 0.1667, 0.3333, 0.3794], ["Ga", 0.3333, 0.6667, 0.3794], ["Ga", 0.3333, 0.1667, 0.3794], ["Ga", 0.5, 0.5, 0.3794], ["Ga", 0.6667, 0.8333, 0.3794], ["Ga", 0.5, 0.0, 0.3794], ["Ga", 0.6667, 0.3333, 0.3794], ["Ga", 0.8333, 0.6667, 0.3794], ["Ga", 0.8333, 0.1667, 0.3794], ["N", 0.1667, 0.6667, 0.3656], ["N", 0.3333, 1.0, 0.3656], ["N", 0.1667, 0.1667, 0.3656], ["N", 0.3333, 0.5, 0.3656], ["N", 0.5, 0.8333, 0.3656], ["N", 0.5, 0.3333, 0.3656], ["N", 0.6667, 0.6667, 0.3656], ["N", 0.8333, 1.0, 0.3656], ["N", 0.6667, 0.1667, 0.3656], ["N", 0.8333, 0.5, 0.3656], ["N", 0.0, 0.8333, 0.3656], ["N", 1.0, 0.3333, 0.3656], ["H", 0.3333, 1.0, 0.3437], ["H", 0.1667, 0.1667, 0.3437], ["H", 0.3333, 0.5, 0.3437], ["H", 0.5, 0.8333, 0.3437], ["H", 0.6667, 0.6667, 0.3437], ["H", 0.6667, 0.1667, 0.3437], ["H", 0.8333, 0.5, 0.3437], ["H", 0.0, 0.8333, 0.3437], ["H", 1.0, 0.3333, 0.3437], ["Ga", 0.0029, 0.5019, 0.0072], ["Ga", 0.1712, 0.8383, 0.0003], ["Ga", 0.0018, 0.0026, 0.9981], ["Ga", 0.1726, 0.335, 0.9983], ["Ga", 0.3359, 0.6699, 0.9986], ["Ga", 0.3364, 0.1691, 0.9988], ["Ga", 0.5069, 0.5016, 0.0014], ["Ga", 0.6696, 0.8353, 0.9998], ["Ga", 0.5003, 0.004, 0.9998], ["Ga", 0.6665, 0.3309, 0.0008], ["Ga", 0.8377, 0.6739, 0.0013], ["Ga", 0.8379, 0.1677, 0.9981], ["N", 0.1703, 0.6675, 0.0144], ["N", 0.3361, 0.0042, 0.0145], ["N", 0.1685, 0.1687, 0.0127], ["N", 0.3368, 0.5029, 0.0127], ["N", 0.5003, 0.8352, 0.0129], ["N", 0.5028, 0.3346, 0.0147], ["N", 0.6693, 0.6695, 0.0148], ["N", 0.8364, 0.0028, 0.0139], ["N", 0.6721, 0.1679, 0.0137], ["N", 0.835, 0.5021, 0.0137], ["N", 0.0048, 0.8382, 0.0138], ["N", 0.0052, 0.3349, 0.013], ["Ga", 0.1693, 0.6687, 0.0565], ["Ga", 0.3343, 0.0013, 0.0557], ["Ga", 0.1669, 0.1663, 0.0549], ["Ga", 0.3335, 0.5004, 0.0551], ["Ga", 0.5004, 0.8338, 0.0551], ["Ga", 0.4996, 0.3329, 0.056], ["Ga", 0.6666, 0.6674, 0.0561], ["Ga", 0.8341, 0.0002, 0.0553], ["Ga", 0.6675, 0.1663, 0.0554], ["Ga", 0.8318, 0.5002, 0.0565], ["Ga", 0.0012, 0.835, 0.0555], ["Ga", 0.0005, 0.3311, 0.056], ["N", 0.0, 0.5, 0.0695], ["N", 0.1667, 0.8333, 0.0695], ["N", 0.0, 0.0, 0.0695], ["N", 0.1667, 0.3333, 0.0695], ["N", 0.3333, 0.6667, 0.0695], ["N", 0.3333, 0.1667, 0.0695], ["N", 0.5, 0.5, 0.0695], ["N", 0.6667, 0.8333, 0.0695], ["N", 0.5, 0.0, 0.0695], ["N", 0.6667, 0.3333, 0.0695], ["N", 0.8333, 0.6667, 0.0695], ["N", 0.8333, 0.1667, 0.0695], ["Ga", 0.0, 0.5, 0.1115], ["Ga", 0.1667, 0.8333, 0.1115], ["Ga", 0.0, 0.0, 0.1115], ["Ga", 0.1667, 0.3333, 0.1115], ["Ga", 0.3333, 0.6667, 0.1115], ["Ga", 0.3333, 0.1667, 0.1115], ["Ga", 0.5, 0.5, 0.1115], ["Ga", 0.6667, 0.8333, 0.1115], ["Ga", 0.5, 0.0, 0.1115], ["Ga", 0.6667, 0.3333, 0.1115], ["Ga", 0.8333, 0.6667, 0.1115], ["Ga", 0.8333, 0.1667, 0.1115], ["N", 0.1667, 0.6667, 0.1253], ["N", 0.3333, 1.0, 0.1253], ["N", 0.1667, 0.1667, 0.1253], ["N", 0.3333, 0.5, 0.1253], ["N", 0.5, 0.8333, 0.1253], ["N", 0.5, 0.3333, 0.1253], ["N", 0.6667, 0.6667, 0.1253], ["N", 0.8333, 1.0, 0.1253], ["N", 0.6667, 0.1667, 0.1253], ["N", 0.8333, 0.5, 0.1253], ["N", 0.0, 0.8333, 0.1253], ["N", 1.0, 0.3333, 0.1253], ["Ga", 0.1667, 0.6667, 0.1673], ["Ga", 0.3333, 1.0, 0.1673], ["Ga", 0.1667, 0.1667, 0.1673], ["Ga", 0.3333, 0.5, 0.1673], ["Ga", 0.5, 0.8333, 0.1673], ["Ga", 0.5, 0.3333, 0.1673], ["Ga", 0.6667, 0.6667, 0.1673], ["Ga", 0.8333, 1.0, 0.1673], ["Ga", 0.6667, 0.1667, 0.1673], ["Ga", 0.8333, 0.5, 0.1673], ["Ga", 0.0, 0.8333, 0.1673], ["Ga", 1.0, 0.3333, 0.1673], ["N", 0.0, 0.5, 0.181], ["N", 0.1667, 0.8333, 0.181], ["N", 0.0, 0.0, 0.181], ["N", 0.1667, 0.3333, 0.181], ["N", 0.3333, 0.6667, 0.181], ["N", 0.3333, 0.1667, 0.181], ["N", 0.5, 0.5, 0.181], ["N", 0.6667, 0.8333, 0.181], ["N", 0.5, 0.0, 0.181], ["N", 0.6667, 0.3333, 0.181], ["N", 0.8333, 0.6667, 0.181], ["N", 0.8333, 0.1667, 0.181], ["Ga", 0.0, 0.5, 0.223], ["Ga", 0.1667, 0.8333, 0.223], ["Ga", 0.0, 0.0, 0.223], ["Ga", 0.1667, 0.3333, 0.223], ["Ga", 0.3333, 0.6667, 0.223], ["Ga", 0.3333, 0.1667, 0.223], ["Ga", 0.5, 0.5, 0.223], ["Ga", 0.6667, 0.8333, 0.223], ["Ga", 0.5, 0.0, 0.223], ["Ga", 0.6667, 0.3333, 0.223], ["Ga", 0.8333, 0.6667, 0.223], ["Ga", 0.8333, 0.1667, 0.223], ["N", 0.1667, 0.6667, 0.2368], ["N", 0.3333, 1.0, 0.2368], ["N", 0.1667, 0.1667, 0.2368], ["N", 0.3333, 0.5, 0.2368], ["N", 0.5, 0.8333, 0.2368], ["N", 0.5, 0.3333, 0.2368], ["N", 0.6667, 0.6667, 0.2368], ["N", 0.8333, 1.0, 0.2368], ["N", 0.6667, 0.1667, 0.2368], ["N", 0.8333, 0.5, 0.2368], ["N", 0.0, 0.8333, 0.2368], ["N", 1.0, 0.3333, 0.2368], ["H", 0.3333, 1.0, 0.2587], ["H", 0.1667, 0.1667, 0.2587], ["H", 0.3333, 0.5, 0.2587], ["H", 0.5, 0.8333, 0.2587], ["H", 0.6667, 0.6667, 0.2587], ["H", 0.6667, 0.1667, 0.2587], ["H", 0.8333, 0.5, 0.2587], ["H", 0.0, 0.8333, 0.2587], ["H", 1.0, 0.3333, 0.2587], ["O", 0.4868, 0.4947, 0.6415], ["O", 0.473, 0.9702, 0.6379], ["O", 0.651, 0.9363, 0.8482], ["Hf", 0.2767, 0.1666, 0.7785], ["O", 0.6167, 0.1831, 0.8084], ["In", 0.7533, 0.0604, 0.7328], ["O", 0.8506, 0.5146, 0.9122], ["O", 0.1576, 0.7066, 0.9057], ["Hf", 0.3058, 0.8132, 0.932], ["O", 0.8013, 0.8933, 0.7457], ["O", 0.8264, 0.6781, 0.9622], ["O", 0.1104, 0.7434, 0.8087], ["Hf", 0.362, 0.507, 0.9403], ["O", 0.8558, 0.1784, 0.9589], ["Hf", 0.1912, 0.5092, 0.6679], ["O", 0.8095, 0.5531, 0.7978], ["Hf", 0.1226, 0.4021, 0.7962], ["O", 0.5507, 0.3602, 0.9104], ["In", 0.1395, 0.3089, 0.7267], ["O", 0.5698, 0.6375, 0.845], ["In", 0.9329, 0.0347, 0.7823], ["O", 0.9839, 0.7013, 0.7475], ["O", 0.3536, 0.7921, 0.8567], ["O", 0.8231, 0.6448, 0.6416], ["O", 0.3219, 0.6816, 0.644], ["O", 0.4095, 0.8806, 0.8012], ["O", 0.6613, 0.161, 0.9102], ["Hf", 0.9666, 0.7549, 0.7886], ["O", 0.6367, 0.6013, 0.755], ["O", 0.6829, 0.8436, 0.9609], ["O", 0.3905, 0.3338, 0.8581], ["O", 0.3098, 0.3099, 0.745], ["O", 0.0373, 0.3505, 0.6922], ["O", 0.1457, 0.2409, 0.792], ["In", 0.3536, 0.3183, 0.6673], ["Hf", 0.5754, 0.5114, 0.8769], ["Hf", 0.4985, 0.1805, 0.9347], ["O", 0.4808, 0.2965, 0.6996], ["O", 0.515, 0.5049, 0.9613], ["O", 0.1707, 0.852, 0.6433], ["Hf", 0.9825, 0.1733, 0.6667], ["O", 0.1895, 0.3477, 0.9579], ["In", 0.8623, 0.3441, 0.8938], ["O", 0.3493, 0.0066, 0.9136], ["O", 0.9302, 0.3211, 0.8081], ["O", 0.1602, 0.3404, 0.6421], ["Hf", 0.2753, 0.8883, 0.8323], ["In", 0.8376, 0.4793, 0.6624], ["O", 0.3608, 0.1821, 0.9605], ["Hf", 0.4659, 0.1192, 0.7145], ["In", 0.6633, 0.6704, 0.6582], ["In", 0.4144, 0.6841, 0.832], ["O", 0.3055, 0.0729, 0.8128], ["O", 0.7975, 0.7896, 0.8008], ["Hf", 0.7674, 0.1191, 0.8256], ["Hf", 0.9882, 0.6853, 0.8839], ["O", 0.0423, 0.3335, 0.9], ["O", 0.0796, 0.9703, 0.777], ["Hf", 0.7027, 0.5082, 0.9377], ["In", 0.8257, 0.7382, 0.7252], ["O", 0.8865, 0.4979, 0.7045], ["Hf", 0.324, 0.8525, 0.6684], ["In", 0.6105, 0.7853, 0.7684], ["O", 0.2972, 0.146, 0.6425], ["In", 0.6546, 0.011, 0.6602], ["In", 0.1777, 0.0068, 0.8962], ["In", 0.5345, 0.9811, 0.8785], ["O", 0.8186, 0.6924, 0.8638], ["O", 0.8318, 0.9943, 0.912], ["O", 0.9962, 0.0214, 0.6418], ["O", 0.3871, 0.5055, 0.8985], ["O", 0.677, 0.6469, 0.9127], ["O", 0.4576, 0.3301, 0.7965], ["O", 0.6585, 0.837, 0.6408], ["O", 0.7646, 0.2415, 0.8562], ["O", 0.6624, 0.3356, 0.9613], ["O", 0.4304, 0.066, 0.8574], ["Hf", 0.0509, 0.5844, 0.7274], ["O", 0.9596, 0.8355, 0.6918], ["O", 0.1173, 0.4819, 0.7542], ["O", 0.3823, 0.0828, 0.7542], ["O", 0.6716, 0.32, 0.6431], ["O", 0.8343, 0.1647, 0.6388], ["O", 0.6519, 0.6166, 0.6993], ["O", 0.2246, 0.4739, 0.8336], ["O", 0.9588, 0.1784, 0.7486], ["O", 0.3361, 0.6593, 0.9577], ["O", 0.9912, 0.0016, 0.9588], ["O", 0.1633, 0.1797, 0.9], ["In", 0.8271, 0.427, 0.8283], ["O", 0.1947, 0.8214, 0.9633], ["Hf", 0.8353, 0.839, 0.9336], ["In", 0.2141, 0.3551, 0.873], ["O", 0.5087, 0.0215, 0.9604], ["O", 0.6394, 0.1677, 0.7364], ["O", 0.2744, 0.976, 0.6936], ["O", 0.1271, 0.8706, 0.8614], ["O", 0.9643, 0.5214, 0.861], ["In", 0.676, 0.0094, 0.9378], ["Hf", 0.5286, 0.0368, 0.7762], ["Hf", 0.4744, 0.2366, 0.8345], ["O", 0.138, 0.1583, 0.6891], ["O", 0.5042, 0.9798, 0.6912], ["O", 0.6451, 0.4214, 0.8465], ["O", 0.7191, 0.0295, 0.7851], ["O", 0.3219, 0.4617, 0.6942], ["O", 0.9903, 0.84, 0.9115], ["Hf", 0.1147, 0.9741, 0.6705], ["O", 0.1973, 0.6678, 0.6953], ["O", 0.5411, 0.8995, 0.7459], ["In", 0.6108, 0.5473, 0.8018], ["O", 0.023, 0.5028, 0.6432], ["In", 0.0178, 0.1782, 0.9312], ["In", 0.4915, 0.4644, 0.7253], ["In", 0.7823, 0.8401, 0.8456], ["O", 0.4622, 0.6265, 0.7929], ["O", 0.9082, 0.0499, 0.8276], ["O", 0.8112, 0.054, 0.6904], ["O", 0.4978, 0.859, 0.914]]}, "structure_after_r2scan": {"lattice_angstrom": [[9.567, 5.524, 0.0], [-9.567, 5.524, 0.0], [0.0, 0.0, 46.576]], "sites_fractional": [["Ga", 0.0031, 0.4992, 0.6032], ["Ga", 0.1638, 0.8338, 0.6029], ["Ga", 0.9962, 0.0013, 0.602], ["Ga", 0.1644, 0.3321, 0.6016], ["Ga", 0.3338, 0.6699, 0.6032], ["Ga", 0.3277, 0.1622, 0.6035], ["Ga", 0.4953, 0.4947, 0.602], ["Ga", 0.6644, 0.8334, 0.6009], ["Ga", 0.4929, 0.9968, 0.5995], ["Ga", 0.664, 0.3287, 0.6043], ["Ga", 0.8326, 0.6614, 0.6019], ["Ga", 0.8306, 0.1673, 0.5996], ["N", 0.1665, 0.6685, 0.5893], ["N", 0.3269, 0.9985, 0.5879], ["N", 0.164, 0.1665, 0.5883], ["N", 0.3308, 0.5013, 0.5891], ["N", 0.4975, 0.8304, 0.5876], ["N", 0.4968, 0.3286, 0.5893], ["N", 0.6648, 0.6641, 0.5891], ["N", 0.8306, 0.9988, 0.5876], ["N", 0.6618, 0.1638, 0.5879], ["N", 0.8341, 0.4956, 0.5891], ["N", 0.997, 0.8331, 0.5894], ["N", 0.9998, 0.3338, 0.588], ["Ga", 0.1667, 0.6671, 0.5471], ["Ga", 0.3319, 0.0001, 0.5464], ["Ga", 0.1668, 0.1668, 0.5467], ["Ga", 0.333, 0.5006, 0.5469], ["Ga", 0.4994, 0.8324, 0.5461], ["Ga", 0.4997, 0.3321, 0.5473], ["Ga", 0.6665, 0.6662, 0.5468], ["Ga", 0.8333, 0.9998, 0.5461], ["Ga", 0.666, 0.167, 0.5464], ["Ga", 0.8335, 0.4988, 0.5472], ["Ga", 0.9999, 0.8335, 0.547], ["Ga", 0.0005, 0.3341, 0.5464], ["N", 0.0, 0.5, 0.5329], ["N", 0.1667, 0.8333, 0.5329], ["N", 0.0, 0.0, 0.5329], ["N", 0.1667, 0.3333, 0.5329], ["N", 0.3333, 0.6667, 0.5329], ["N", 0.3333, 0.1667, 0.5329], ["N", 0.5, 0.5, 0.5329], ["N", 0.6667, 0.8333, 0.5329], ["N", 0.5, 0.0, 0.5329], ["N", 0.6667, 0.3333, 0.5329], ["N", 0.8333, 0.6667, 0.5329], ["N", 0.8333, 0.1667, 0.5329], ["Ga", 0.0, 0.5, 0.4909], ["Ga", 0.1667, 0.8333, 0.4909], ["Ga", 0.0, 0.0, 0.4909], ["Ga", 0.1667, 0.3333, 0.4909], ["Ga", 0.3333, 0.6667, 0.4909], ["Ga", 0.3333, 0.1667, 0.4909], ["Ga", 0.5, 0.5, 0.4909], ["Ga", 0.6667, 0.8333, 0.4909], ["Ga", 0.5, 0.0, 0.4909], ["Ga", 0.6667, 0.3333, 0.4909], ["Ga", 0.8333, 0.6667, 0.4909], ["Ga", 0.8333, 0.1667, 0.4909], ["N", 0.1667, 0.6667, 0.4771], ["N", 0.3333, 1.0, 0.4771], ["N", 0.1667, 0.1667, 0.4771], ["N", 0.3333, 0.5, 0.4771], ["N", 0.5, 0.8333, 0.4771], ["N", 0.5, 0.3333, 0.4771], ["N", 0.6667, 0.6667, 0.4771], ["N", 0.8333, 1.0, 0.4771], ["N", 0.6667, 0.1667, 0.4771], ["N", 0.8333, 0.5, 0.4771], ["N", 0.0, 0.8333, 0.4771], ["N", 1.0, 0.3333, 0.4771], ["Ga", 0.1667, 0.6667, 0.4351], ["Ga", 0.3333, 1.0, 0.4351], ["Ga", 0.1667, 0.1667, 0.4351], ["Ga", 0.3333, 0.5, 0.4351], ["Ga", 0.5, 0.8333, 0.4351], ["Ga", 0.5, 0.3333, 0.4351], ["Ga", 0.6667, 0.6667, 0.4351], ["Ga", 0.8333, 1.0, 0.4351], ["Ga", 0.6667, 0.1667, 0.4351], ["Ga", 0.8333, 0.5, 0.4351], ["Ga", 0.0, 0.8333, 0.4351], ["Ga", 1.0, 0.3333, 0.4351], ["N", 0.0, 0.5, 0.4214], ["N", 0.1667, 0.8333, 0.4214], ["N", 0.0, 0.0, 0.4214], ["N", 0.1667, 0.3333, 0.4214], ["N", 0.3333, 0.6667, 0.4214], ["N", 0.3333, 0.1667, 0.4214], ["N", 0.5, 0.5, 0.4214], ["N", 0.6667, 0.8333, 0.4214], ["N", 0.5, 0.0, 0.4214], ["N", 0.6667, 0.3333, 0.4214], ["N", 0.8333, 0.6667, 0.4214], ["N", 0.8333, 0.1667, 0.4214], ["Ga", 0.0, 0.5, 0.3794], ["Ga", 0.1667, 0.8333, 0.3794], ["Ga", 0.0, 0.0, 0.3794], ["Ga", 0.1667, 0.3333, 0.3794], ["Ga", 0.3333, 0.6667, 0.3794], ["Ga", 0.3333, 0.1667, 0.3794], ["Ga", 0.5, 0.5, 0.3794], ["Ga", 0.6667, 0.8333, 0.3794], ["Ga", 0.5, 0.0, 0.3794], ["Ga", 0.6667, 0.3333, 0.3794], ["Ga", 0.8333, 0.6667, 0.3794], ["Ga", 0.8333, 0.1667, 0.3794], ["N", 0.1667, 0.6667, 0.3656], ["N", 0.3333, 1.0, 0.3656], ["N", 0.1667, 0.1667, 0.3656], ["N", 0.3333, 0.5, 0.3656], ["N", 0.5, 0.8333, 0.3656], ["N", 0.5, 0.3333, 0.3656], ["N", 0.6667, 0.6667, 0.3656], ["N", 0.8333, 1.0, 0.3656], ["N", 0.6667, 0.1667, 0.3656], ["N", 0.8333, 0.5, 0.3656], ["N", 0.0, 0.8333, 0.3656], ["N", 1.0, 0.3333, 0.3656], ["H", 0.3333, 1.0, 0.3437], ["H", 0.1667, 0.1667, 0.3437], ["H", 0.3333, 0.5, 0.3437], ["H", 0.5, 0.8333, 0.3437], ["H", 0.6667, 0.6667, 0.3437], ["H", 0.6667, 0.1667, 0.3437], ["H", 0.8333, 0.5, 0.3437], ["H", 0.0, 0.8333, 0.3437], ["H", 1.0, 0.3333, 0.3437], ["Ga", 0.0027, 0.5018, 0.0068], ["Ga", 0.1708, 0.8379, 0.0005], ["Ga", 0.0009, 0.0017, 0.9982], ["Ga", 0.1717, 0.3342, 0.9984], ["Ga", 0.3355, 0.6689, 0.9992], ["Ga", 0.3359, 0.1681, 0.9989], ["Ga", 0.5062, 0.5009, 0.0016], ["Ga", 0.6694, 0.8349, 0.0002], ["Ga", 0.5001, 0.0033, 1.0], ["Ga", 0.6656, 0.3297, 0.001], ["Ga", 0.8369, 0.6727, 0.0014], ["Ga", 0.8369, 0.1666, 0.9981], ["N", 0.1701, 0.6672, 0.0145], ["N", 0.3362, 0.0038, 0.0146], ["N", 0.1683, 0.1682, 0.0127], ["N", 0.3362, 0.5018, 0.013], ["N", 0.5002, 0.8347, 0.0131], ["N", 0.5023, 0.3339, 0.0148], ["N", 0.6689, 0.6689, 0.0149], ["N", 0.8362, 0.0025, 0.014], ["N", 0.6719, 0.1674, 0.0137], ["N", 0.8345, 0.5012, 0.0137], ["N", 0.004, 0.8374, 0.0139], ["N", 0.0045, 0.3344, 0.0129], ["Ga", 0.1691, 0.6686, 0.0565], ["Ga", 0.3343, 0.0014, 0.0557], ["Ga", 0.1669, 0.1663, 0.0548], ["Ga", 0.3334, 0.5002, 0.0552], ["Ga", 0.5003, 0.8339, 0.0552], ["Ga", 0.4994, 0.3327, 0.0559], ["Ga", 0.6665, 0.6674, 0.0561], ["Ga", 0.834, 0.0003, 0.0553], ["Ga", 0.6674, 0.1661, 0.0554], ["Ga", 0.8317, 0.5001, 0.0564], ["Ga", 0.001, 0.835, 0.0555], ["Ga", 0.0004, 0.331, 0.0558], ["N", 0.0, 0.5, 0.0695], ["N", 0.1667, 0.8333, 0.0695], ["N", 0.0, 0.0, 0.0695], ["N", 0.1667, 0.3333, 0.0695], ["N", 0.3333, 0.6667, 0.0695], ["N", 0.3333, 0.1667, 0.0695], ["N", 0.5, 0.5, 0.0695], ["N", 0.6667, 0.8333, 0.0695], ["N", 0.5, 0.0, 0.0695], ["N", 0.6667, 0.3333, 0.0695], ["N", 0.8333, 0.6667, 0.0695], ["N", 0.8333, 0.1667, 0.0695], ["Ga", 0.0, 0.5, 0.1115], ["Ga", 0.1667, 0.8333, 0.1115], ["Ga", 0.0, 0.0, 0.1115], ["Ga", 0.1667, 0.3333, 0.1115], ["Ga", 0.3333, 0.6667, 0.1115], ["Ga", 0.3333, 0.1667, 0.1115], ["Ga", 0.5, 0.5, 0.1115], ["Ga", 0.6667, 0.8333, 0.1115], ["Ga", 0.5, 0.0, 0.1115], ["Ga", 0.6667, 0.3333, 0.1115], ["Ga", 0.8333, 0.6667, 0.1115], ["Ga", 0.8333, 0.1667, 0.1115], ["N", 0.1667, 0.6667, 0.1253], ["N", 0.3333, 1.0, 0.1253], ["N", 0.1667, 0.1667, 0.1253], ["N", 0.3333, 0.5, 0.1253], ["N", 0.5, 0.8333, 0.1253], ["N", 0.5, 0.3333, 0.1253], ["N", 0.6667, 0.6667, 0.1253], ["N", 0.8333, 1.0, 0.1253], ["N", 0.6667, 0.1667, 0.1253], ["N", 0.8333, 0.5, 0.1253], ["N", 0.0, 0.8333, 0.1253], ["N", 1.0, 0.3333, 0.1253], ["Ga", 0.1667, 0.6667, 0.1673], ["Ga", 0.3333, 1.0, 0.1673], ["Ga", 0.1667, 0.1667, 0.1673], ["Ga", 0.3333, 0.5, 0.1673], ["Ga", 0.5, 0.8333, 0.1673], ["Ga", 0.5, 0.3333, 0.1673], ["Ga", 0.6667, 0.6667, 0.1673], ["Ga", 0.8333, 1.0, 0.1673], ["Ga", 0.6667, 0.1667, 0.1673], ["Ga", 0.8333, 0.5, 0.1673], ["Ga", 0.0, 0.8333, 0.1673], ["Ga", 1.0, 0.3333, 0.1673], ["N", 0.0, 0.5, 0.181], ["N", 0.1667, 0.8333, 0.181], ["N", 0.0, 0.0, 0.181], ["N", 0.1667, 0.3333, 0.181], ["N", 0.3333, 0.6667, 0.181], ["N", 0.3333, 0.1667, 0.181], ["N", 0.5, 0.5, 0.181], ["N", 0.6667, 0.8333, 0.181], ["N", 0.5, 0.0, 0.181], ["N", 0.6667, 0.3333, 0.181], ["N", 0.8333, 0.6667, 0.181], ["N", 0.8333, 0.1667, 0.181], ["Ga", 0.0, 0.5, 0.223], ["Ga", 0.1667, 0.8333, 0.223], ["Ga", 0.0, 0.0, 0.223], ["Ga", 0.1667, 0.3333, 0.223], ["Ga", 0.3333, 0.6667, 0.223], ["Ga", 0.3333, 0.1667, 0.223], ["Ga", 0.5, 0.5, 0.223], ["Ga", 0.6667, 0.8333, 0.223], ["Ga", 0.5, 0.0, 0.223], ["Ga", 0.6667, 0.3333, 0.223], ["Ga", 0.8333, 0.6667, 0.223], ["Ga", 0.8333, 0.1667, 0.223], ["N", 0.1667, 0.6667, 0.2368], ["N", 0.3333, 1.0, 0.2368], ["N", 0.1667, 0.1667, 0.2368], ["N", 0.3333, 0.5, 0.2368], ["N", 0.5, 0.8333, 0.2368], ["N", 0.5, 0.3333, 0.2368], ["N", 0.6667, 0.6667, 0.2368], ["N", 0.8333, 1.0, 0.2368], ["N", 0.6667, 0.1667, 0.2368], ["N", 0.8333, 0.5, 0.2368], ["N", 0.0, 0.8333, 0.2368], ["N", 1.0, 0.3333, 0.2368], ["H", 0.3333, 1.0, 0.2587], ["H", 0.1667, 0.1667, 0.2587], ["H", 0.3333, 0.5, 0.2587], ["H", 0.5, 0.8333, 0.2587], ["H", 0.6667, 0.6667, 0.2587], ["H", 0.6667, 0.1667, 0.2587], ["H", 0.8333, 0.5, 0.2587], ["H", 0.0, 0.8333, 0.2587], ["H", 1.0, 0.3333, 0.2587], ["O", 0.4877, 0.4926, 0.6416], ["O", 0.4707, 0.9682, 0.6382], ["O", 0.6505, 0.9436, 0.8499], ["Hf", 0.2714, 0.1557, 0.7779], ["O", 0.6013, 0.1603, 0.8079], ["In", 0.7457, 0.044, 0.7328], ["O", 0.8483, 0.5075, 0.9129], ["O", 0.1523, 0.6969, 0.9068], ["Hf", 0.3016, 0.806, 0.9326], ["O", 0.8013, 0.8828, 0.7463], ["O", 0.8228, 0.6722, 0.9624], ["O", 0.0961, 0.7372, 0.8104], ["Hf", 0.3602, 0.5043, 0.9407], ["O", 0.8532, 0.1736, 0.9589], ["Hf", 0.1912, 0.5054, 0.6681], ["O", 0.8112, 0.5404, 0.7943], ["Hf", 0.1167, 0.3918, 0.796], ["O", 0.5501, 0.3555, 0.9102], ["In", 0.132, 0.2982, 0.727], ["O", 0.562, 0.6514, 0.8514], ["In", 0.9298, 0.0308, 0.783], ["O", 0.9859, 0.6969, 0.7468], ["O", 0.3457, 0.7873, 0.8567], ["O", 0.8224, 0.6416, 0.6414], ["O", 0.3205, 0.677, 0.6439], ["O", 0.3908, 0.8615, 0.8005], ["O", 0.6571, 0.1545, 0.9099], ["Hf", 0.9597, 0.7481, 0.7878], ["O", 0.634, 0.5905, 0.7545], ["O", 0.6807, 0.8396, 0.9613], ["O", 0.3887, 0.3299, 0.8577], ["O", 0.3044, 0.3021, 0.7447], ["O", 0.0362, 0.3469, 0.6923], ["O", 0.1409, 0.2316, 0.792], ["In", 0.3541, 0.3153, 0.6672], ["Hf", 0.5746, 0.5137, 0.8767], ["Hf", 0.4966, 0.1759, 0.9346], ["O", 0.4764, 0.288, 0.7], ["O", 0.5112, 0.5, 0.9617], ["O", 0.1681, 0.848, 0.6432], ["Hf", 0.9802, 0.1695, 0.6667], ["O", 0.1878, 0.3457, 0.958], ["In", 0.8556, 0.3359, 0.8932], ["O", 0.3474, 0.9994, 0.914], ["O", 0.9259, 0.3135, 0.8083], ["O", 0.1584, 0.3364, 0.6421], ["Hf", 0.2668, 0.8828, 0.8323], ["In", 0.8368, 0.4764, 0.6623], ["O", 0.3586, 0.1764, 0.9606], ["Hf", 0.4602, 0.11, 0.7146], ["In", 0.6644, 0.6689, 0.6584], ["In", 0.4037, 0.6733, 0.8326], ["O", 0.2956, 0.0678, 0.8136], ["O", 0.7882, 0.7728, 0.8022], ["Hf", 0.7578, 0.1165, 0.8255], ["Hf", 0.9853, 0.6796, 0.8849], ["O", 0.0345, 0.3225, 0.899], ["O", 0.0733, 0.9619, 0.7767], ["Hf", 0.6995, 0.5022, 0.9377], ["In", 0.8237, 0.7281, 0.7248], ["O", 0.8845, 0.4939, 0.7045], ["Hf", 0.3205, 0.8463, 0.6684], ["In", 0.6129, 0.7746, 0.7702], ["O", 0.2954, 0.143, 0.6424], ["In", 0.6523, 0.0081, 0.6602], ["In", 0.1754, 0.0004, 0.8969], ["In", 0.5213, 0.9703, 0.8791], ["O", 0.8102, 0.6835, 0.8652], ["O", 0.8296, 0.9881, 0.912], ["O", 0.9943, 0.0178, 0.6417], ["O", 0.3807, 0.4957, 0.8992], ["O", 0.6726, 0.642, 0.9137], ["O", 0.4531, 0.316, 0.795], ["O", 0.6572, 0.8346, 0.6409], ["O", 0.7522, 0.2468, 0.8548], ["O", 0.6591, 0.3311, 0.9616], ["O", 0.4214, 0.0604, 0.8578], ["Hf", 0.0491, 0.5765, 0.7273], ["O", 0.9546, 0.8298, 0.6911], ["O", 0.116, 0.4743, 0.7543], ["O", 0.374, 0.068, 0.754], ["O", 0.6703, 0.3173, 0.6431], ["O", 0.8331, 0.1634, 0.6389], ["O", 0.6504, 0.6073, 0.6989], ["O", 0.2186, 0.4652, 0.8332], ["O", 0.9503, 0.1699, 0.7488], ["O", 0.3331, 0.6555, 0.9586], ["O", 0.9884, 0.9977, 0.9592], ["O", 0.1621, 0.1734, 0.9009], ["In", 0.8311, 0.4329, 0.8282], ["O", 0.1922, 0.82, 0.9635], ["Hf", 0.8321, 0.8329, 0.9339], ["In", 0.211, 0.3459, 0.8732], ["O", 0.5088, 0.0185, 0.9607], ["O", 0.6305, 0.1501, 0.7367], ["O", 0.2707, 0.9694, 0.6935], ["O", 0.1216, 0.8635, 0.8623], ["O", 0.9634, 0.5178, 0.8616], ["In", 0.6736, 0.0038, 0.9375], ["Hf", 0.5176, 0.016, 0.7756], ["Hf", 0.4699, 0.2296, 0.8342], ["O", 0.1334, 0.1519, 0.6893], ["O", 0.4997, 0.9697, 0.6915], ["O", 0.6393, 0.4296, 0.8417], ["O", 0.7097, 0.0139, 0.7857], ["O", 0.3216, 0.4578, 0.6939], ["O", 0.9887, 0.8335, 0.9127], ["Hf", 0.1116, 0.9692, 0.6704], ["O", 0.1955, 0.6619, 0.6954], ["O", 0.5348, 0.8786, 0.7463], ["In", 0.6114, 0.5295, 0.8002], ["O", 0.0222, 0.4993, 0.6433], ["In", 0.0147, 0.1731, 0.9311], ["In", 0.4863, 0.4578, 0.7249], ["In", 0.7738, 0.8351, 0.8466], ["O", 0.4699, 0.6163, 0.7957], ["O", 0.8991, 0.0418, 0.8276], ["O", 0.8088, 0.0494, 0.6904], ["O", 0.4929, 0.8499, 0.9147]]}, "definitions": "The barrier for holes is the channel's valence edge less the insulator's, and that for electrons is the insulator's conduction edge less the channel's. By our own rule, the glass's valence edge passes over one filled level for every 20 anions, which in oxides usually puts it 0.2 to 0.7 eV under the highest, and with nitrogen can put it further. Its conduction edge passes over up to as many empty levels that are spread over fewer than ten atoms.", "run_times": ["r²SCAN and HSE06 on the channel's crystal (4 atoms): 11 s on 16 vCPUs (Intel Xeon).", "melt, quench and vibrations of the glass with PET-MAD, 6 runs (110 atoms): 1,872 to 2,342 s each on 4 vCPUs (AMD EPYC).", "r²SCAN relaxation of the glass in the DFT code, 6 runs (110 atoms): 226 to 699 s each on 16 vCPUs (Intel Xeon).", "levels of the glass in the DFT code, once with HSE06 and twice with dielectric-dependent PBE0, 6 runs (110 atoms): 588 to 1,916 s each on 16 vCPUs (AMD EPYC, Intel Xeon).", "melt and quench of the insulator on the channel with PET-MAD, 10 runs (287 atoms): 1,020 to 1,874 s each on 16 vCPUs (AMD EPYC, Intel Xeon).", "r²SCAN relaxation of the stack in the DFT code, 10 runs (377 atoms): 454 to 1,909 s each on 16 vCPUs (Intel Xeon)."]}